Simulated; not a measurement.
{"material": "amorphous Si₀.₆Hf₀.₄O₁.₄₅N₀.₃₆ on GaN", "family": "amorphous insulators on GaN and silicon carbide", "design": {"channel": "GaN", "host": "Si", "guest": "Hf", "share": 0.4, "nitrogen": 0.2}, "what": "one cell of amorphous Si₀.₆Hf₀.₄O₁.₄₅N₀.₃₆", "formula": "Hf16N14O59Si24", "method": "Quenched from the melt with the learned potential PET-MAD, which also gave the vibrations, and relaxed with its cell in r²SCAN (our DFT code). The gap with vibrations is from one snapshot, so its difference from the gap at rest is noisy. A gap is at Γ. It passes over one filled level for every 20 anions, and up to as many empty ones that are spread over fewer than ten atoms. The optical permittivity is from r²SCAN in VASP.", "check_against_measurements": {"summary": "Barriers for holes were compared with 18 photoemission values from three groups, mostly of simple oxides on GaN. A change of insulator within one group's values was 0.63 eV off, against 1.03 eV for predicting no change, but among the metal oxides alone it was hardly better than predicting no change. Barriers for electrons failed the same check (1.6 eV off, no better than no change), and oxynitrides, the interface's own dipole and the other properties are unchecked.", "properties": {"barrier for holes": {"bar": "missed, with an error in a change of 0.63 eV, where 0.5 was allowed and predicting no change gives 1.03", "least_change_taken_as_resolved": "0.65 eV"}}, "failed": {"barrier for electrons": "an error in a change of 1.63 eV, against a bar of 0.50 and 1.60 for predicting no change"}}, "known_limit": "Against 12 measured cases on GaN and SiC, ten of this method's conduction edges were within about 0.8 eV, as often high as low. MgO's was about 3 eV too low, and that of an oxide of Al and Ti 1.5 eV too high. So a change in the barrier for electrons between insulators was no better than predicting none.", "caveats": ["By our own rule, a cell is partly crystallised if its cations' strongest Bragg peak is over half a perfect crystal's. Glassy ones have 0.15 to 0.4 of it, and some lie between.", "The hybrid's gaps of these glasses can miss those of real films by about 2 eV either way. Silica's is 9.9 eV against a measured 8.9 (Afanas'ev and Stesmans, 2000), and MgO's barriers on GaN are 2.3 eV for holes and 0.1 for electrons, against a measured 1.2 and 2.8 (Supardan and colleagues, 2019)."], "quench_ps": 13.8, "partly_crystallised": false, "density_g_cm3": 4.784, "optical_permittivity_zz": 3.107, "gap_ev": {"r2scan": 3.991, "hse06": 4.968, "dielectric_dependent_pbe0": 6.358, "dielectric_dependent_pbe0_with_vibrations": 6.19}, "cations": {"Hf": {"anions_around": 5.812, "median_bond_angstrom": 2.106}, "Si": {"anions_around": 4.0, "median_bond_angstrom": 1.648}}, "largest_force_left_ev_angstrom": 0.044, "structure_from_learned_potential": {"lattice_angstrom": [[11.746, 0.0, 0.0], [0.0, 11.746, 0.0], [0.0, 0.0, 11.746]], "sites_fractional": [["O", 0.9937, 0.6188, 0.9871], ["Hf", 0.6418, 0.2674, 0.2738], ["Si", 0.0884, 0.8577, 0.119], ["O", 0.7932, 0.6098, 0.4318], ["O", 0.6512, 0.1733, 0.0415], ["O", 0.0597, 0.1473, 0.0673], ["Si", 0.8739, 0.0192, 0.7127], ["Si", 0.1482, 0.9277, 0.8748], ["O", 0.8518, 0.7538, 0.2759], ["Si", 0.5025, 0.7671, 0.5567], ["O", 0.1288, 0.3826, 0.6801], ["O", 0.1112, 0.7261, 0.1555], ["Si", 0.6155, 0.3865, 0.5325], ["Si", 0.8371, 0.4438, 0.1378], ["Si", 0.3719, 0.8665, 0.7764], ["O", 0.9322, 0.5127, 0.2138], ["N", 0.6345, 0.709, 0.5645], ["N", 0.3888, 0.6116, 0.2299], ["O", 0.4968, 0.9308, 0.2768], ["O", 0.6472, 0.953, 0.1103], ["O", 0.0723, 0.791, 0.613], ["O", 0.7767, 0.2422, 0.866], ["Si", 0.3819, 0.3142, 0.5994], ["N", 0.4354, 0.7751, 0.6822], ["O", 0.2271, 0.6603, 0.6236], ["N", 0.5028, 0.3932, 0.628], ["N", 0.0157, 0.6608, 0.4016], ["O", 0.6082, 0.5016, 0.4582], ["Si", 0.3367, 0.5147, 0.9007], ["Si", 0.9874, 0.8825, 0.5385], ["O", 0.1977, 0.4718, 0.8829], ["O", 0.7238, 0.3699, 0.6177], ["O", 0.3405, 0.1887, 0.004], ["Si", 0.9725, 0.6062, 0.8489], ["Hf", 0.9361, 0.2092, 0.9673], ["O", 0.7371, 0.389, 0.2155], ["O", 0.4954, 0.2363, 0.1951], ["Si", 0.2947, 0.5105, 0.2777], ["Si", 0.4913, 0.7035, 0.7997], ["O", 0.1778, 0.8995, 0.0147], ["Hf", 0.1622, 0.7246, 0.4573], ["Hf", 0.1543, 0.5873, 0.0646], ["Si", 0.5147, 0.9247, 0.144], ["O", 0.781, 0.7684, 0.9937], ["O", 0.2071, 0.0553, 0.8864], ["O", 0.0592, 0.282, 0.8747], ["O", 0.34, 0.2567, 0.7188], ["Hf", 0.2797, 0.2219, 0.3801], ["O", 0.5447, 0.6167, 0.0308], ["O", 0.148, 0.9528, 0.2085], ["Si", 0.408, 0.162, 0.1249], ["Hf", 0.5337, 0.3857, 0.8095], ["N", 0.0781, 0.8913, 0.4283], ["N", 0.4168, 0.5711, 0.7887], ["O", 0.154, 0.2503, 0.4861], ["Hf", 0.7621, 0.7482, 0.6818], ["Hf", 0.685, 0.6181, 0.9401], ["O", 0.2901, 0.1582, 0.2002], ["Hf", 0.8557, 0.9249, 0.9412], ["Si", 0.6661, 0.1544, 0.9015], ["N", 0.8664, 0.8048, 0.5234], ["Hf", 0.0544, 0.5094, 0.3359], ["O", 0.4376, 0.0281, 0.0875], ["O", 0.7224, 0.1252, 0.2427], ["O", 0.7894, 0.5555, 0.0686], ["O", 0.2233, 0.5725, 0.3882], ["O", 0.4247, 0.6618, 0.4885], ["O", 0.8182, 0.8962, 0.7526], ["N", 0.3176, 0.6113, 0.0069], ["O", 0.5992, 0.6948, 0.3363], ["O", 0.7038, 0.0235, 0.8905], ["Si", 0.6571, 0.6304, 0.4422], ["Hf", 0.3832, 0.1484, 0.8367], ["N", 0.5478, 0.2095, 0.8394], ["O", 0.4756, 0.8666, 0.472], ["O", 0.2999, 0.4208, 0.5636], ["O", 0.3949, 0.222, 0.4998], ["O", 0.6631, 0.4665, 0.8659], ["Si", 0.8806, 0.7158, 0.4072], ["O", 0.9204, 0.0819, 0.8291], ["Hf", 0.819, 0.2601, 0.6956], ["Hf", 0.8877, 0.7107, 0.1189], ["O", 0.8918, 0.3433, 0.0601], ["Hf", 0.2015, 0.0776, 0.067], ["N", 0.1722, 0.4875, 0.1957], ["Hf", 0.3723, 0.5603, 0.6124], ["O", 0.3266, 0.3818, 0.3204], ["O", 0.9804, 0.4728, 0.8173], ["N", 0.9549, 0.8676, 0.0813], ["O", 0.4273, 0.7969, 0.8856], ["Si", 0.0711, 0.3286, 0.5634], ["O", 0.4073, 0.3987, 0.9225], ["O", 0.6205, 0.2863, 0.4372], ["Si", 0.1849, 0.94, 0.3493], ["O", 0.9723, 0.9937, 0.6192], ["O", 0.267, 0.8221, 0.3511], ["O", 0.4581, 0.7948, 0.1241], ["N", 0.6323, 0.7098, 0.8013], ["Si", 0.428, 0.6531, 0.0967], ["O", 0.8545, 0.6507, 0.7963], ["N", 0.2262, 0.8489, 0.7799], ["Hf", 0.4482, 0.7737, 0.3262], ["O", 0.0857, 0.6663, 0.7989], ["O", 0.4072, 0.9975, 0.771], ["Si", 0.0972, 0.397, 0.8122], ["O", 0.7808, 0.1052, 0.6559], ["O", 0.2456, 0.0541, 0.385], ["O", 0.0237, 0.4206, 0.4732], ["Si", 0.1548, 0.743, 0.7118], ["O", 0.0173, 0.8967, 0.8619], ["O", 0.843, 0.0668, 0.055], ["Si", 0.7174, 0.0743, 0.115], ["O", 0.9636, 0.2625, 0.6198]]}, "structure_after_r2scan": {"lattice_angstrom": [[11.873, -0.368, 0.137], [-0.368, 11.594, -0.234], [0.137, -0.234, 11.792]], "sites_fractional": [["O", 0.9846, 0.6104, 0.9758], ["Hf", 0.6517, 0.2629, 0.2755], ["Si", 0.0869, 0.8604, 0.1156], ["O", 0.7832, 0.6087, 0.4221], ["O", 0.6637, 0.1783, 0.0511], ["O", 0.0668, 0.1655, 0.0635], ["Si", 0.8701, 0.029, 0.7163], ["Si", 0.1488, 0.9303, 0.8749], ["O", 0.8587, 0.7572, 0.2769], ["Si", 0.5002, 0.762, 0.5589], ["O", 0.137, 0.4076, 0.6671], ["O", 0.1008, 0.726, 0.1432], ["Si", 0.6401, 0.3833, 0.5378], ["Si", 0.837, 0.4502, 0.1298], ["Si", 0.3707, 0.8584, 0.7829], ["O", 0.9341, 0.5321, 0.1986], ["N", 0.6312, 0.7137, 0.5643], ["N", 0.3819, 0.6129, 0.2296], ["O", 0.5138, 0.9247, 0.2837], ["O", 0.649, 0.9503, 0.1053], ["O", 0.0717, 0.8096, 0.6138], ["O", 0.7846, 0.2477, 0.8714], ["Si", 0.411, 0.3013, 0.5996], ["N", 0.4313, 0.7651, 0.6857], ["O", 0.2083, 0.6672, 0.6156], ["N", 0.5403, 0.3547, 0.6395], ["N", 0.0084, 0.657, 0.4032], ["O", 0.6042, 0.4948, 0.4702], ["Si", 0.327, 0.5083, 0.8977], ["Si", 0.9854, 0.8907, 0.54], ["O", 0.1833, 0.4784, 0.8783], ["O", 0.7576, 0.3919, 0.6081], ["O", 0.3521, 0.1793, 0.0139], ["Si", 0.9573, 0.5982, 0.8405], ["Hf", 0.9411, 0.2122, 0.9657], ["O", 0.7479, 0.3888, 0.2166], ["O", 0.4987, 0.2384, 0.2088], ["Si", 0.283, 0.5122, 0.2758], ["Si", 0.4867, 0.6983, 0.8019], ["O", 0.1766, 0.906, 0.0125], ["Hf", 0.1528, 0.7316, 0.4552], ["Hf", 0.142, 0.578, 0.0582], ["Si", 0.5193, 0.9229, 0.1496], ["O", 0.7823, 0.7663, 0.9941], ["O", 0.2089, 0.062, 0.887], ["O", 0.0557, 0.2828, 0.8567], ["O", 0.358, 0.2434, 0.7156], ["Hf", 0.286, 0.2274, 0.3835], ["O", 0.5341, 0.6128, 0.0273], ["O", 0.1479, 0.956, 0.2087], ["Si", 0.4121, 0.1587, 0.1361], ["Hf", 0.5297, 0.3766, 0.8148], ["N", 0.0754, 0.8943, 0.4269], ["N", 0.4067, 0.5648, 0.7855], ["O", 0.1617, 0.2505, 0.4924], ["Hf", 0.7579, 0.7455, 0.682], ["Hf", 0.6786, 0.6204, 0.9411], ["O", 0.29, 0.1612, 0.2052], ["Hf", 0.8597, 0.9244, 0.9418], ["Si", 0.6714, 0.158, 0.9084], ["N", 0.8667, 0.802, 0.5268], ["Hf", 0.0446, 0.5068, 0.3288], ["O", 0.4435, 0.0251, 0.1062], ["O", 0.7286, 0.122, 0.2445], ["O", 0.7793, 0.5543, 0.0667], ["O", 0.2112, 0.5749, 0.3879], ["O", 0.4214, 0.6502, 0.4932], ["O", 0.8148, 0.8988, 0.7506], ["N", 0.309, 0.6047, 0.0086], ["O", 0.5902, 0.6866, 0.3409], ["O", 0.7059, 0.0263, 0.8953], ["Si", 0.6497, 0.6268, 0.4431], ["Hf", 0.3853, 0.1446, 0.8415], ["N", 0.5508, 0.2072, 0.8568], ["O", 0.4696, 0.8608, 0.4795], ["O", 0.3383, 0.4109, 0.5705], ["O", 0.4098, 0.2188, 0.4871], ["O", 0.6615, 0.463, 0.8654], ["Si", 0.8783, 0.7151, 0.4056], ["O", 0.9233, 0.0779, 0.8378], ["Hf", 0.8287, 0.2856, 0.7036], ["Hf", 0.8886, 0.7096, 0.1181], ["O", 0.9001, 0.3542, 0.0534], ["Hf", 0.1985, 0.0881, 0.0704], ["N", 0.1638, 0.4888, 0.1921], ["Hf", 0.3432, 0.5704, 0.6179], ["O", 0.3133, 0.3869, 0.3181], ["O", 0.9654, 0.4614, 0.7998], ["N", 0.9564, 0.8715, 0.0781], ["O", 0.4227, 0.7918, 0.8889], ["Si", 0.0752, 0.3322, 0.5568], ["O", 0.3855, 0.3887, 0.9143], ["O", 0.651, 0.2833, 0.4381], ["Si", 0.1851, 0.9413, 0.3472], ["O", 0.9666, 0.0055, 0.6189], ["O", 0.2626, 0.8242, 0.3459], ["O", 0.4547, 0.7935, 0.1246], ["N", 0.6266, 0.7058, 0.8034], ["Si", 0.4198, 0.6505, 0.0962], ["O", 0.8424, 0.6435, 0.7945], ["N", 0.2254, 0.8448, 0.7844], ["Hf", 0.4482, 0.7707, 0.329], ["O", 0.0672, 0.6616, 0.7827], ["O", 0.4121, 0.9913, 0.781], ["Si", 0.0894, 0.4011, 0.7972], ["O", 0.7873, 0.1218, 0.6699], ["O", 0.2517, 0.0561, 0.3869], ["O", 0.0255, 0.4079, 0.4599], ["Si", 0.1406, 0.7495, 0.7083], ["O", 0.0191, 0.8948, 0.8579], ["O", 0.8496, 0.0694, 0.056], ["Si", 0.7233, 0.0745, 0.114], ["O", 0.9721, 0.2689, 0.6269]]}, "run_times": ["r²SCAN and HSE06 on the channel's crystal in our DFT code (4 atoms): 11 s on 16 vCPUs (Intel Xeon).", "melt, quench and vibrations of the glass with PET-MAD, 6 runs (113 atoms): 1,573 to 2,464 s each on 4 vCPUs (AMD EPYC, Intel Xeon).", "r²SCAN relaxation of the glass in our DFT code, 6 runs (113 atoms): 252 to 396 s each on 16 vCPUs (AMD EPYC).", "levels of the glass in our DFT code, once with HSE06 and twice with dielectric-dependent PBE0, 6 runs (113 atoms): 564 to 727 s each on 16 vCPUs (AMD EPYC, Intel Xeon).", "melt and quench of the insulator on the channel with PET-MAD, 10 runs (289 atoms): 620 to 1,483 s each on 16 vCPUs (AMD EPYC, Intel Xeon).", "r²SCAN relaxation of the stack in our DFT code, 10 runs (379 atoms): 554 to 1,099 s each on 16 vCPUs (AMD EPYC, Intel Xeon)."]}